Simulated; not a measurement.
{"material": "amorphous Nb₀.₈Ta₀.₂O₂.₅ on 4H-SiC", "family": "amorphous insulators on GaN and silicon carbide", "design": {"channel": "4H-SiC", "host": "Nb", "guest": "Ta", "share": 0.2, "nitrogen": 0}, "what": "one periodic stack of amorphous Nb₀.₈Ta₀.₂O₂.₅ and 4H-SiC(0001), with two interfaces", "formula": "Nb21Ta5C120H24O77Si120", "method": "Quenched from the melt with the learned potential PET-MAD, and partly relaxed in r²SCAN with the channel's inner planes held. The barriers use this stack's line-up, HSE06 edges for the channel, and dielectric-dependent PBE0 edges for the vibrating glass. The channel is two mirrored halves, whose backs are capped with hydrogen and face each other across a gap.", "check_against_measurements": {"summary": "Barriers for holes were compared with 18 photoemission values from three groups, mostly of simple oxides on GaN. A change of insulator within one group's values was 0.63 eV off, against 1.03 eV for predicting no change, but among the metal oxides alone it was hardly better than predicting no change. Barriers for electrons failed the same check (1.6 eV off, no better than no change), and oxynitrides, the interface's own dipole and the other properties are unchecked.", "properties": {"barrier for holes": {"bar": "missed, with an error in a change of 0.63 eV, where 0.5 was allowed and predicting no change gives 1.03", "least_change_taken_as_resolved": "0.65 eV"}}, "failed": {"barrier for electrons": "an error in a change of 1.63 eV, against a bar of 0.50 and 1.60 for predicting no change"}}, "known_limit": "Against 12 measured cases on GaN and SiC, ten of this method's conduction edges were within about 0.8 eV, as often high as low. MgO's was about 3 eV too low, and that of an oxide of Al and Ti 1.5 eV too high. So a change in the barrier for electrons between insulators was no better than predicting none.", "caveats": ["By our own rule, a cell is partly crystallised if its cations' strongest Bragg peak is over half a perfect crystal's. Glassy ones have 0.15 to 0.4 of it, and some lie between.", "The hybrid's gaps of these glasses can miss those of real films by about 2 eV either way. Silica's is 9.9 eV against a measured 8.9 (Afanas'ev and Stesmans, 2000), and MgO's barriers on GaN are 2.3 eV for holes and 0.1 for electrons, against a measured 1.2 and 2.8 (Supardan and colleagues, 2019)."], "quench_ps": 13.8, "partly_crystallised": false, "strongest_bragg_peak_of_the_cations": 0.388, "barriers_ev": {"electrons": -0.222, "holes": 2.218}, "r2scan_gap_at_one_k_point_ev": 1.736, "largest_force_left_ev_angstrom": 0.53, "structure_from_learned_potential": {"lattice_angstrom": [[9.228, 5.328, 0.0], [-9.228, 5.328, 0.0], [0.0, 0.0, 48.184]], "sites_fractional": [["Si", 0.0022, 0.5061, 0.568], ["Si", 0.1662, 0.8359, 0.5683], ["Si", 0.005, 0.0023, 0.5694], ["Si", 0.1673, 0.3342, 0.5682], ["Si", 0.3325, 0.6693, 0.5683], ["Si", 0.336, 0.1668, 0.5676], ["Si", 0.4985, 0.5009, 0.5683], ["Si", 0.6626, 0.8277, 0.5703], ["Si", 0.4968, 0.9969, 0.5693], ["Si", 0.6642, 0.3372, 0.5675], ["Si", 0.8355, 0.6671, 0.5691], ["Si", 0.8307, 0.1756, 0.5741], ["C", 0.1681, 0.6709, 0.5549], ["C", 0.3331, 0.9996, 0.5551], ["C", 0.1686, 0.1687, 0.5554], ["C", 0.3322, 0.5018, 0.5557], ["C", 0.5012, 0.8335, 0.5556], ["C", 0.4978, 0.3351, 0.5547], ["C", 0.6678, 0.666, 0.556], ["C", 0.8326, 0.0034, 0.5599], ["C", 0.6649, 0.1673, 0.5573], ["C", 0.8335, 0.501, 0.5551], ["C", 0.9997, 0.8345, 0.5554], ["C", 0.9987, 0.3344, 0.5573], ["Si", 0.1671, 0.6677, 0.5162], ["Si", 0.3333, 0.9996, 0.5163], ["Si", 0.167, 0.1669, 0.5164], ["Si", 0.333, 0.5003, 0.5165], ["Si", 0.5004, 0.8334, 0.5167], ["Si", 0.4995, 0.3337, 0.5161], ["Si", 0.6671, 0.6667, 0.5168], ["Si", 0.8328, 0.0011, 0.5182], ["Si", 0.6668, 0.1664, 0.5174], ["Si", 0.8334, 0.5004, 0.5163], ["Si", 0.9998, 0.8335, 0.5165], ["Si", 0.9989, 0.3327, 0.5173], ["C", 0.1667, 0.5, 0.5035], ["C", 0.3333, 0.8333, 0.5035], ["C", 0.1667, 1.0, 0.5035], ["C", 0.3333, 0.3333, 0.5035], ["C", 0.5, 0.6667, 0.5035], ["C", 0.5, 0.1667, 0.5035], ["C", 0.6667, 0.5, 0.5035], ["C", 0.8333, 0.8333, 0.5035], ["C", 0.6667, 1.0, 0.5035], ["C", 0.8333, 0.3333, 0.5035], ["C", 0.0, 0.6667, 0.5035], ["C", 0.0, 0.1667, 0.5035], ["Si", 0.1667, 0.5, 0.4642], ["Si", 0.3333, 0.8333, 0.4642], ["Si", 0.1667, 1.0, 0.4642], ["Si", 0.3333, 0.3333, 0.4642], ["Si", 0.5, 0.6667, 0.4642], ["Si", 0.5, 0.1667, 0.4642], ["Si", 0.6667, 0.5, 0.4642], ["Si", 0.8333, 0.8333, 0.4642], ["Si", 0.6667, 1.0, 0.4642], ["Si", 0.8333, 0.3333, 0.4642], ["Si", 0.0, 0.6667, 0.4642], ["Si", 0.0, 0.1667, 0.4642], ["C", 0.1667, 0.6667, 0.4511], ["C", 0.3333, 0.0, 0.4511], ["C", 0.1667, 0.1667, 0.4511], ["C", 0.3333, 0.5, 0.4511], ["C", 0.5, 0.8333, 0.4511], ["C", 0.5, 0.3333, 0.4511], ["C", 0.6667, 0.6667, 0.4511], ["C", 0.8333, 0.0, 0.4511], ["C", 0.6667, 0.1667, 0.4511], ["C", 0.8333, 0.5, 0.4511], ["C", 0.0, 0.8333, 0.4511], ["C", 0.0, 0.3333, 0.4511], ["Si", 0.1667, 0.6667, 0.412], ["Si", 0.3333, 0.0, 0.412], ["Si", 0.1667, 0.1667, 0.412], ["Si", 0.3333, 0.5, 0.412], ["Si", 0.5, 0.8333, 0.412], ["Si", 0.5, 0.3333, 0.412], ["Si", 0.6667, 0.6667, 0.412], ["Si", 0.8333, 0.0, 0.412], ["Si", 0.6667, 0.1667, 0.412], ["Si", 0.8333, 0.5, 0.412], ["Si", 0.0, 0.8333, 0.412], ["Si", 0.0, 0.3333, 0.412], ["C", 1.0, 0.5, 0.399], ["C", 0.1667, 0.8333, 0.399], ["C", 0.0, 0.0, 0.399], ["C", 0.1667, 0.3333, 0.399], ["C", 0.3333, 0.6667, 0.399], ["C", 0.3333, 0.1667, 0.399], ["C", 0.5, 0.5, 0.399], ["C", 0.6667, 0.8333, 0.399], ["C", 0.5, 1.0, 0.399], ["C", 0.6667, 0.3333, 0.399], ["C", 0.8333, 0.6667, 0.399], ["C", 0.8333, 0.1667, 0.399], ["Si", 1.0, 0.5, 0.3597], ["Si", 0.1667, 0.8333, 0.3597], ["Si", 0.0, 0.0, 0.3597], ["Si", 0.1667, 0.3333, 0.3597], ["Si", 0.3333, 0.6667, 0.3597], ["Si", 0.3333, 0.1667, 0.3597], ["Si", 0.5, 0.5, 0.3597], ["Si", 0.6667, 0.8333, 0.3597], ["Si", 0.5, 1.0, 0.3597], ["Si", 0.6667, 0.3333, 0.3597], ["Si", 0.8333, 0.6667, 0.3597], ["Si", 0.8333, 0.1667, 0.3597], ["C", 0.1667, 0.6667, 0.3466], ["C", 0.3333, 0.0, 0.3466], ["C", 0.1667, 0.1667, 0.3466], ["C", 0.3333, 0.5, 0.3466], ["C", 0.5, 0.8333, 0.3466], ["C", 0.5, 0.3333, 0.3466], ["C", 0.6667, 0.6667, 0.3466], ["C", 0.8333, 0.0, 0.3466], ["C", 0.6667, 0.1667, 0.3466], ["C", 0.8333, 0.5, 0.3466], ["C", 0.0, 0.8333, 0.3466], ["C", 0.0, 0.3333, 0.3466], ["H", 0.1667, 0.6667, 0.3244], ["H", 0.3333, 0.0, 0.3244], ["H", 0.1667, 0.1667, 0.3244], ["H", 0.3333, 0.5, 0.3244], ["H", 0.5, 0.8333, 0.3244], ["H", 0.5, 0.3333, 0.3244], ["H", 0.6667, 0.6667, 0.3244], ["H", 0.8333, 0.0, 0.3244], ["H", 0.6667, 0.1667, 0.3244], ["H", 0.8333, 0.5, 0.3244], ["H", 0.0, 0.8333, 0.3244], ["H", 0.0, 0.3333, 0.3244], ["Si", 0.0008, 0.5001, 0.0012], ["Si", 0.1659, 0.8326, 0.9999], ["Si", 0.9994, 0.0024, 0.9999], ["Si", 0.1646, 0.3334, 0.0009], ["Si", 0.3305, 0.6667, 0.0021], ["Si", 0.3266, 0.1688, 0.9979], ["Si", 0.4924, 0.5006, 0.9988], ["Si", 0.6669, 0.8381, 0.9991], ["Si", 0.5, 0.001, 0.9998], ["Si", 0.6641, 0.336, 0.0009], ["Si", 0.8378, 0.6661, 0.9978], ["Si", 0.8332, 0.1693, 0.0009], ["C", 0.1655, 0.6684, 0.0144], ["C", 0.3329, 0.003, 0.0113], ["C", 0.1645, 0.167, 0.0136], ["C", 0.3305, 0.4999, 0.0142], ["C", 0.4998, 0.8349, 0.0132], ["C", 0.4951, 0.3343, 0.012], ["C", 0.667, 0.6674, 0.0101], ["C", 0.8328, 0.0014, 0.0132], ["C", 0.665, 0.1684, 0.0132], ["C", 0.8324, 0.5004, 0.0133], ["C", 0.9992, 0.8345, 0.0123], ["C", 0.999, 0.3333, 0.0137], ["Si", 0.1664, 0.6671, 0.0528], ["Si", 0.3332, 0.0009, 0.0515], ["Si", 0.1665, 0.1666, 0.0523], ["Si", 0.333, 0.4996, 0.0527], ["Si", 0.5003, 0.8339, 0.0523], ["Si", 0.4984, 0.3334, 0.0517], ["Si", 0.667, 0.6667, 0.0511], ["Si", 0.8334, 0.0001, 0.0522], ["Si", 0.6663, 0.167, 0.0523], ["Si", 0.8332, 0.5004, 0.0522], ["Si", 0.9996, 0.8333, 0.0518], ["Si", 0.9999, 0.3332, 0.0526], ["C", 0.1667, 0.5, 0.0652], ["C", 0.3333, 0.8333, 0.0652], ["C", 0.1667, 1.0, 0.0652], ["C", 0.3333, 0.3333, 0.0652], ["C", 0.5, 0.6667, 0.0652], ["C", 0.5, 0.1667, 0.0652], ["C", 0.6667, 0.5, 0.0652], ["C", 0.8333, 0.8333, 0.0652], ["C", 0.6667, 1.0, 0.0652], ["C", 0.8333, 0.3333, 0.0652], ["C", 0.0, 0.6667, 0.0652], ["C", 0.0, 0.1667, 0.0652], ["Si", 0.1667, 0.5, 0.1045], ["Si", 0.3333, 0.8333, 0.1045], ["Si", 0.1667, 1.0, 0.1045], ["Si", 0.3333, 0.3333, 0.1045], ["Si", 0.5, 0.6667, 0.1045], ["Si", 0.5, 0.1667, 0.1045], ["Si", 0.6667, 0.5, 0.1045], ["Si", 0.8333, 0.8333, 0.1045], ["Si", 0.6667, 1.0, 0.1045], ["Si", 0.8333, 0.3333, 0.1045], ["Si", 0.0, 0.6667, 0.1045], ["Si", 0.0, 0.1667, 0.1045], ["C", 0.1667, 0.6667, 0.1176], ["C", 0.3333, 0.0, 0.1176], ["C", 0.1667, 0.1667, 0.1176], ["C", 0.3333, 0.5, 0.1176], ["C", 0.5, 0.8333, 0.1176], ["C", 0.5, 0.3333, 0.1176], ["C", 0.6667, 0.6667, 0.1176], ["C", 0.8333, 0.0, 0.1176], ["C", 0.6667, 0.1667, 0.1176], ["C", 0.8333, 0.5, 0.1176], ["C", 0.0, 0.8333, 0.1176], ["C", 0.0, 0.3333, 0.1176], ["Si", 0.1667, 0.6667, 0.1568], ["Si", 0.3333, 0.0, 0.1568], ["Si", 0.1667, 0.1667, 0.1568], ["Si", 0.3333, 0.5, 0.1568], ["Si", 0.5, 0.8333, 0.1568], ["Si", 0.5, 0.3333, 0.1568], ["Si", 0.6667, 0.6667, 0.1568], ["Si", 0.8333, 0.0, 0.1568], ["Si", 0.6667, 0.1667, 0.1568], ["Si", 0.8333, 0.5, 0.1568], ["Si", 0.0, 0.8333, 0.1568], ["Si", 0.0, 0.3333, 0.1568], ["C", 1.0, 0.5, 0.1697], ["C", 0.1667, 0.8333, 0.1697], ["C", 0.0, 0.0, 0.1697], ["C", 0.1667, 0.3333, 0.1697], ["C", 0.3333, 0.6667, 0.1697], ["C", 0.3333, 0.1667, 0.1697], ["C", 0.5, 0.5, 0.1697], ["C", 0.6667, 0.8333, 0.1697], ["C", 0.5, 1.0, 0.1697], ["C", 0.6667, 0.3333, 0.1697], ["C", 0.8333, 0.6667, 0.1697], ["C", 0.8333, 0.1667, 0.1697], ["Si", 1.0, 0.5, 0.209], ["Si", 0.1667, 0.8333, 0.209], ["Si", 0.0, 0.0, 0.209], ["Si", 0.1667, 0.3333, 0.209], ["Si", 0.3333, 0.6667, 0.209], ["Si", 0.3333, 0.1667, 0.209], ["Si", 0.5, 0.5, 0.209], ["Si", 0.6667, 0.8333, 0.209], ["Si", 0.5, 1.0, 0.209], ["Si", 0.6667, 0.3333, 0.209], ["Si", 0.8333, 0.6667, 0.209], ["Si", 0.8333, 0.1667, 0.209], ["C", 0.1667, 0.6667, 0.2221], ["C", 0.3333, 0.0, 0.2221], ["C", 0.1667, 0.1667, 0.2221], ["C", 0.3333, 0.5, 0.2221], ["C", 0.5, 0.8333, 0.2221], ["C", 0.5, 0.3333, 0.2221], ["C", 0.6667, 0.6667, 0.2221], ["C", 0.8333, 0.0, 0.2221], ["C", 0.6667, 0.1667, 0.2221], ["C", 0.8333, 0.5, 0.2221], ["C", 0.0, 0.8333, 0.2221], ["C", 0.0, 0.3333, 0.2221], ["H", 0.1667, 0.6667, 0.2443], ["H", 0.3333, 0.0, 0.2443], ["H", 0.1667, 0.1667, 0.2443], ["H", 0.3333, 0.5, 0.2443], ["H", 0.5, 0.8333, 0.2443], ["H", 0.5, 0.3333, 0.2443], ["H", 0.6667, 0.6667, 0.2443], ["H", 0.8333, 0.0, 0.2443], ["H", 0.6667, 0.1667, 0.2443], ["H", 0.8333, 0.5, 0.2443], ["H", 0.0, 0.8333, 0.2443], ["H", 0.0, 0.3333, 0.2443], ["O", 0.7134, 0.7597, 0.6547], ["Nb", 0.1837, 0.7231, 0.8866], ["Nb", 0.9711, 0.2032, 0.7896], ["O", 0.6574, 0.3429, 0.967], ["O", 0.1793, 0.6216, 0.9222], ["O", 0.6392, 0.7902, 0.6036], ["Nb", 0.8284, 0.4958, 0.7836], ["O", 0.7265, 0.7286, 0.8943], ["O", 0.5901, 0.4238, 0.9066], ["O", 0.6418, 0.9242, 0.9097], ["O", 0.6483, 0.8764, 0.852], ["O", 0.8525, 0.667, 0.6028], ["O", 0.491, 0.499, 0.6024], ["O", 0.7366, 0.1216, 0.739], ["Nb", 0.0274, 0.6571, 0.9424], ["O", 0.158, 0.8136, 0.9662], ["O", 0.9686, 0.1535, 0.9203], ["O", 0.6835, 0.7665, 0.7999], ["Ta", 0.5416, 0.6487, 0.6331], ["O", 0.0307, 0.34, 0.6521], ["Nb", 0.5228, 0.3137, 0.6314], ["O", 0.4771, 0.7829, 0.6484], ["Nb", 0.1195, 0.5128, 0.8323], ["O", 0.0202, 0.2418, 0.714], ["O", 0.4611, 0.4983, 0.9651], ["O", 0.6502, 0.3525, 0.6007], ["O", 0.8674, 0.1873, 0.8672], ["O", 0.0077, 0.0172, 0.9659], ["Nb", 0.0316, 0.0831, 0.7269], ["O", 0.5018, 0.57, 0.8648], ["O", 0.1361, 0.1931, 0.8663], ["O", 0.374, 0.7467, 0.8783], ["O", 0.0406, 0.0116, 0.6023], ["O", 0.3692, 0.1787, 0.8435], ["O", 0.8978, 0.017, 0.8216], ["O", 0.7887, 0.1639, 0.8028], ["O", 0.0711, 0.1052, 0.6525], ["O", 0.672, 0.8691, 0.9655], ["O", 0.0006, 0.3312, 0.7623], ["O", 0.3456, 0.5046, 0.6494], ["Nb", 0.7602, 0.0636, 0.8388], ["Nb", 0.662, 0.5639, 0.8743], ["O", 0.3007, 0.1713, 0.9642], ["Nb", 0.8679, 0.2855, 0.7268], ["O", 0.3203, 0.2359, 0.6461], ["Nb", 0.5523, 0.7638, 0.8849], ["Ta", 0.1408, 0.1577, 0.9397], ["O", 0.1719, 0.3293, 0.6026], ["O", 0.9001, 0.9316, 0.7005], ["O", 0.5847, 0.4889, 0.6481], ["O", 0.0121, 0.5328, 0.6011], ["O", 0.0104, 0.505, 0.9679], ["O", 0.284, 0.6328, 0.8193], ["Nb", 0.1887, 0.3281, 0.6408], ["Nb", 0.1797, 0.0215, 0.631], ["O", 0.1742, 0.071, 0.9094], ["Ta", 0.6859, 0.3541, 0.9285], ["O", 0.479, 0.9731, 0.6028], ["Nb", 0.3507, 0.8252, 0.6299], ["Nb", 0.0553, 0.2699, 0.8875], ["O", 0.8152, 0.285, 0.6888], ["Nb", 0.2046, 0.0456, 0.8675], ["O", 0.2272, 0.3529, 0.9169], ["Nb", 0.8771, 0.9401, 0.6626], ["O", 0.8243, 0.1661, 0.9668], ["O", 0.868, 0.4709, 0.647], ["O", 0.3477, 0.1617, 0.6017], ["O", 0.6415, 0.3622, 0.7991], ["O", 0.6146, 0.2225, 0.6484], ["O", 0.3325, 0.6759, 0.6022], ["O", 0.0773, 0.6484, 0.8546], ["Nb", 0.5622, 0.2506, 0.8328], ["O", 0.3146, 0.9759, 0.6462], ["O", 0.0075, 0.8429, 0.6472], ["O", 0.8731, 0.4771, 0.9203], ["O", 0.281, 0.9283, 0.8803], ["O", 0.3265, 0.6577, 0.9685], ["O", 0.0477, 0.7548, 0.9087], ["O", 0.1666, 0.8397, 0.6029], ["O", 0.064, 0.9235, 0.846], ["O", 0.8261, 0.2054, 0.6078], ["O", 0.5172, 0.0026, 0.9655], ["O", 0.4623, 0.638, 0.918], ["O", 0.8355, 0.4388, 0.7477], ["O", 0.6721, 0.3845, 0.8579], ["O", 0.129, 0.4577, 0.8724], ["O", 0.1653, 0.6914, 0.6457], ["O", 0.6553, 0.172, 0.9205], ["O", 0.9604, 0.488, 0.8064], ["O", 0.9961, 0.0657, 0.7669], ["Nb", 0.8445, 0.8049, 0.8142], ["O", 0.8659, 0.6594, 0.9644], ["O", 0.8022, 0.0633, 0.6575], ["Ta", 0.8163, 0.2596, 0.649], ["Ta", 0.9831, 0.6445, 0.629], ["O", 0.7851, 0.6658, 0.8423], ["O", 0.8876, 0.6928, 0.7861], ["O", 0.1671, 0.3331, 0.9668], ["Nb", 0.6754, 0.024, 0.9435], ["Nb", 0.3253, 0.5243, 0.942], ["O", 0.0934, 0.3259, 0.8172], ["O", 0.2038, 0.1178, 0.7215], ["O", 0.5916, 0.0979, 0.839]]}, "structure_after_r2scan": {"lattice_angstrom": [[9.228, 5.328, 0.0], [-9.228, 5.328, 0.0], [0.0, 0.0, 48.184]], "sites_fractional": [["Si", 0.0023, 0.5049, 0.5676], ["Si", 0.1663, 0.8349, 0.5681], ["Si", 0.0055, 0.001, 0.5692], ["Si", 0.1678, 0.3331, 0.5681], ["Si", 0.332, 0.6679, 0.5679], ["Si", 0.3365, 0.1659, 0.5675], ["Si", 0.4987, 0.5002, 0.568], ["Si", 0.6628, 0.8267, 0.57], ["Si", 0.4967, 0.9957, 0.5691], ["Si", 0.6642, 0.336, 0.5675], ["Si", 0.8357, 0.6661, 0.569], ["Si", 0.8309, 0.1742, 0.5736], ["C", 0.1678, 0.6697, 0.5548], ["C", 0.3332, 0.9989, 0.555], ["C", 0.1689, 0.1679, 0.5554], ["C", 0.3322, 0.5008, 0.5556], ["C", 0.5013, 0.8326, 0.5555], ["C", 0.4983, 0.3345, 0.5547], ["C", 0.6683, 0.6655, 0.5559], ["C", 0.833, 0.0024, 0.56], ["C", 0.6648, 0.1663, 0.5573], ["C", 0.8334, 0.4997, 0.5551], ["C", 0.9994, 0.8334, 0.5554], ["C", 0.9993, 0.3336, 0.5573], ["Si", 0.167, 0.6676, 0.5161], ["Si", 0.3332, 0.9994, 0.5163], ["Si", 0.1672, 0.1668, 0.5164], ["Si", 0.333, 0.5001, 0.5164], ["Si", 0.5003, 0.8332, 0.5166], ["Si", 0.4994, 0.3335, 0.516], ["Si", 0.6672, 0.6664, 0.5167], ["Si", 0.8329, 0.0008, 0.5181], ["Si", 0.6666, 0.1661, 0.5173], ["Si", 0.8332, 0.5001, 0.5163], ["Si", 0.9997, 0.8331, 0.5165], ["Si", 0.9991, 0.3326, 0.5172], ["C", 0.1667, 0.5, 0.5035], ["C", 0.3333, 0.8333, 0.5035], ["C", 0.1667, 1.0, 0.5035], ["C", 0.3333, 0.3333, 0.5035], ["C", 0.5, 0.6667, 0.5035], ["C", 0.5, 0.1667, 0.5035], ["C", 0.6667, 0.5, 0.5035], ["C", 0.8333, 0.8333, 0.5035], ["C", 0.6667, 1.0, 0.5035], ["C", 0.8333, 0.3333, 0.5035], ["C", 0.0, 0.6667, 0.5035], ["C", 0.0, 0.1667, 0.5035], ["Si", 0.1667, 0.5, 0.4642], ["Si", 0.3333, 0.8333, 0.4642], ["Si", 0.1667, 1.0, 0.4642], ["Si", 0.3333, 0.3333, 0.4642], ["Si", 0.5, 0.6667, 0.4642], ["Si", 0.5, 0.1667, 0.4642], ["Si", 0.6667, 0.5, 0.4642], ["Si", 0.8333, 0.8333, 0.4642], ["Si", 0.6667, 1.0, 0.4642], ["Si", 0.8333, 0.3333, 0.4642], ["Si", 0.0, 0.6667, 0.4642], ["Si", 0.0, 0.1667, 0.4642], ["C", 0.1667, 0.6667, 0.4511], ["C", 0.3333, 0.0, 0.4511], ["C", 0.1667, 0.1667, 0.4511], ["C", 0.3333, 0.5, 0.4511], ["C", 0.5, 0.8333, 0.4511], ["C", 0.5, 0.3333, 0.4511], ["C", 0.6667, 0.6667, 0.4511], ["C", 0.8333, 0.0, 0.4511], ["C", 0.6667, 0.1667, 0.4511], ["C", 0.8333, 0.5, 0.4511], ["C", 0.0, 0.8333, 0.4511], ["C", 0.0, 0.3333, 0.4511], ["Si", 0.1667, 0.6667, 0.412], ["Si", 0.3333, 0.0, 0.412], ["Si", 0.1667, 0.1667, 0.412], ["Si", 0.3333, 0.5, 0.412], ["Si", 0.5, 0.8333, 0.412], ["Si", 0.5, 0.3333, 0.412], ["Si", 0.6667, 0.6667, 0.412], ["Si", 0.8333, 0.0, 0.412], ["Si", 0.6667, 0.1667, 0.412], ["Si", 0.8333, 0.5, 0.412], ["Si", 0.0, 0.8333, 0.412], ["Si", 0.0, 0.3333, 0.412], ["C", 1.0, 0.5, 0.399], ["C", 0.1667, 0.8333, 0.399], ["C", 0.0, 0.0, 0.399], ["C", 0.1667, 0.3333, 0.399], ["C", 0.3333, 0.6667, 0.399], ["C", 0.3333, 0.1667, 0.399], ["C", 0.5, 0.5, 0.399], ["C", 0.6667, 0.8333, 0.399], ["C", 0.5, 1.0, 0.399], ["C", 0.6667, 0.3333, 0.399], ["C", 0.8333, 0.6667, 0.399], ["C", 0.8333, 0.1667, 0.399], ["Si", 1.0, 0.5, 0.3597], ["Si", 0.1667, 0.8333, 0.3597], ["Si", 0.0, 0.0, 0.3597], ["Si", 0.1667, 0.3333, 0.3597], ["Si", 0.3333, 0.6667, 0.3597], ["Si", 0.3333, 0.1667, 0.3597], ["Si", 0.5, 0.5, 0.3597], ["Si", 0.6667, 0.8333, 0.3597], ["Si", 0.5, 1.0, 0.3597], ["Si", 0.6667, 0.3333, 0.3597], ["Si", 0.8333, 0.6667, 0.3597], ["Si", 0.8333, 0.1667, 0.3597], ["C", 0.1667, 0.6667, 0.3466], ["C", 0.3333, 0.0, 0.3466], ["C", 0.1667, 0.1667, 0.3466], ["C", 0.3333, 0.5, 0.3466], ["C", 0.5, 0.8333, 0.3466], ["C", 0.5, 0.3333, 0.3466], ["C", 0.6667, 0.6667, 0.3466], ["C", 0.8333, 0.0, 0.3466], ["C", 0.6667, 0.1667, 0.3466], ["C", 0.8333, 0.5, 0.3466], ["C", 0.0, 0.8333, 0.3466], ["C", 0.0, 0.3333, 0.3466], ["H", 0.1667, 0.6667, 0.3244], ["H", 0.3333, 0.0, 0.3244], ["H", 0.1667, 0.1667, 0.3244], ["H", 0.3333, 0.5, 0.3244], ["H", 0.5, 0.8333, 0.3244], ["H", 0.5, 0.3333, 0.3244], ["H", 0.6667, 0.6667, 0.3244], ["H", 0.8333, 0.0, 0.3244], ["H", 0.6667, 0.1667, 0.3244], ["H", 0.8333, 0.5, 0.3244], ["H", 0.0, 0.8333, 0.3244], ["H", 0.0, 0.3333, 0.3244], ["Si", 0.0011, 0.4996, 0.0008], ["Si", 0.1657, 0.831, 0.0001], ["Si", 0.0023, 0.0022, 0.9999], ["Si", 0.1693, 0.3323, 0.9998], ["Si", 0.3323, 0.6629, 0.0005], ["Si", 0.3317, 0.167, 0.9993], ["Si", 0.4975, 0.4986, 1.0], ["Si", 0.6672, 0.835, 0.0001], ["Si", 0.5001, 0.9976, 0.9998], ["Si", 0.6646, 0.3332, 0.0013], ["Si", 0.8356, 0.6674, 0.9989], ["Si", 0.8342, 0.1665, 0.0006], ["C", 0.1671, 0.6659, 0.0133], ["C", 0.3336, 0.9996, 0.0117], ["C", 0.1671, 0.1665, 0.0135], ["C", 0.3326, 0.4985, 0.0139], ["C", 0.4988, 0.8314, 0.013], ["C", 0.4983, 0.3326, 0.0131], ["C", 0.668, 0.6669, 0.0116], ["C", 0.8347, 0.0003, 0.0131], ["C", 0.6664, 0.1661, 0.013], ["C", 0.8336, 0.5001, 0.0129], ["C", 0.0002, 0.8341, 0.0126], ["C", 0.0013, 0.333, 0.0123], ["Si", 0.1668, 0.6665, 0.0524], ["Si", 0.3333, 0.9999, 0.0517], ["Si", 0.1669, 0.1668, 0.0523], ["Si", 0.333, 0.4994, 0.0525], ["Si", 0.4997, 0.8328, 0.0522], ["Si", 0.4989, 0.3329, 0.0522], ["Si", 0.6671, 0.6667, 0.0517], ["Si", 0.8338, 1.0, 0.0522], ["Si", 0.6664, 0.1662, 0.0523], ["Si", 0.8334, 0.5004, 0.0522], ["Si", 0.9998, 0.8334, 0.052], ["Si", 0.0004, 0.3332, 0.0521], ["C", 0.1667, 0.5, 0.0652], ["C", 0.3333, 0.8333, 0.0652], ["C", 0.1667, 1.0, 0.0652], ["C", 0.3333, 0.3333, 0.0652], ["C", 0.5, 0.6667, 0.0652], ["C", 0.5, 0.1667, 0.0652], ["C", 0.6667, 0.5, 0.0652], ["C", 0.8333, 0.8333, 0.0652], ["C", 0.6667, 1.0, 0.0652], ["C", 0.8333, 0.3333, 0.0652], ["C", 0.0, 0.6667, 0.0652], ["C", 0.0, 0.1667, 0.0652], ["Si", 0.1667, 0.5, 0.1045], ["Si", 0.3333, 0.8333, 0.1045], ["Si", 0.1667, 1.0, 0.1045], ["Si", 0.3333, 0.3333, 0.1045], ["Si", 0.5, 0.6667, 0.1045], ["Si", 0.5, 0.1667, 0.1045], ["Si", 0.6667, 0.5, 0.1045], ["Si", 0.8333, 0.8333, 0.1045], ["Si", 0.6667, 1.0, 0.1045], ["Si", 0.8333, 0.3333, 0.1045], ["Si", 0.0, 0.6667, 0.1045], ["Si", 0.0, 0.1667, 0.1045], ["C", 0.1667, 0.6667, 0.1176], ["C", 0.3333, 0.0, 0.1176], ["C", 0.1667, 0.1667, 0.1176], ["C", 0.3333, 0.5, 0.1176], ["C", 0.5, 0.8333, 0.1176], ["C", 0.5, 0.3333, 0.1176], ["C", 0.6667, 0.6667, 0.1176], ["C", 0.8333, 0.0, 0.1176], ["C", 0.6667, 0.1667, 0.1176], ["C", 0.8333, 0.5, 0.1176], ["C", 0.0, 0.8333, 0.1176], ["C", 0.0, 0.3333, 0.1176], ["Si", 0.1667, 0.6667, 0.1568], ["Si", 0.3333, 0.0, 0.1568], ["Si", 0.1667, 0.1667, 0.1568], ["Si", 0.3333, 0.5, 0.1568], ["Si", 0.5, 0.8333, 0.1568], ["Si", 0.5, 0.3333, 0.1568], ["Si", 0.6667, 0.6667, 0.1568], ["Si", 0.8333, 0.0, 0.1568], ["Si", 0.6667, 0.1667, 0.1568], ["Si", 0.8333, 0.5, 0.1568], ["Si", 0.0, 0.8333, 0.1568], ["Si", 0.0, 0.3333, 0.1568], ["C", 1.0, 0.5, 0.1697], ["C", 0.1667, 0.8333, 0.1697], ["C", 0.0, 0.0, 0.1697], ["C", 0.1667, 0.3333, 0.1697], ["C", 0.3333, 0.6667, 0.1697], ["C", 0.3333, 0.1667, 0.1697], ["C", 0.5, 0.5, 0.1697], ["C", 0.6667, 0.8333, 0.1697], ["C", 0.5, 1.0, 0.1697], ["C", 0.6667, 0.3333, 0.1697], ["C", 0.8333, 0.6667, 0.1697], ["C", 0.8333, 0.1667, 0.1697], ["Si", 1.0, 0.5, 0.209], ["Si", 0.1667, 0.8333, 0.209], ["Si", 0.0, 0.0, 0.209], ["Si", 0.1667, 0.3333, 0.209], ["Si", 0.3333, 0.6667, 0.209], ["Si", 0.3333, 0.1667, 0.209], ["Si", 0.5, 0.5, 0.209], ["Si", 0.6667, 0.8333, 0.209], ["Si", 0.5, 1.0, 0.209], ["Si", 0.6667, 0.3333, 0.209], ["Si", 0.8333, 0.6667, 0.209], ["Si", 0.8333, 0.1667, 0.209], ["C", 0.1667, 0.6667, 0.2221], ["C", 0.3333, 0.0, 0.2221], ["C", 0.1667, 0.1667, 0.2221], ["C", 0.3333, 0.5, 0.2221], ["C", 0.5, 0.8333, 0.2221], ["C", 0.5, 0.3333, 0.2221], ["C", 0.6667, 0.6667, 0.2221], ["C", 0.8333, 0.0, 0.2221], ["C", 0.6667, 0.1667, 0.2221], ["C", 0.8333, 0.5, 0.2221], ["C", 0.0, 0.8333, 0.2221], ["C", 0.0, 0.3333, 0.2221], ["H", 0.1667, 0.6667, 0.2443], ["H", 0.3333, 0.0, 0.2443], ["H", 0.1667, 0.1667, 0.2443], ["H", 0.3333, 0.5, 0.2443], ["H", 0.5, 0.8333, 0.2443], ["H", 0.5, 0.3333, 0.2443], ["H", 0.6667, 0.6667, 0.2443], ["H", 0.8333, 0.0, 0.2443], ["H", 0.6667, 0.1667, 0.2443], ["H", 0.8333, 0.5, 0.2443], ["H", 0.0, 0.8333, 0.2443], ["H", 0.0, 0.3333, 0.2443], ["O", 0.7139, 0.7544, 0.6545], ["Nb", 0.2401, 0.6827, 0.8845], ["Nb", 0.0258, 0.2001, 0.7857], ["O", 0.6566, 0.335, 0.9674], ["O", 0.2171, 0.5255, 0.9117], ["O", 0.6393, 0.789, 0.6035], ["Nb", 0.8565, 0.4718, 0.7875], ["O", 0.7684, 0.7045, 0.9022], ["O", 0.5611, 0.3762, 0.9064], ["O", 0.6966, 0.9336, 0.9114], ["O", 0.7616, 0.8822, 0.8586], ["O", 0.8517, 0.6645, 0.6028], ["O", 0.4915, 0.4982, 0.6021], ["O", 0.7865, 0.1046, 0.7371], ["Nb", 0.0051, 0.6545, 0.9444], ["O", 0.1495, 0.8087, 0.9661], ["O", 0.0345, 0.181, 0.9157], ["O", 0.7001, 0.7303, 0.8102], ["Ta", 0.5426, 0.646, 0.6325], ["O", 0.0308, 0.3379, 0.6509], ["Nb", 0.5243, 0.3077, 0.6314], ["O", 0.4785, 0.7815, 0.6479], ["Nb", 0.1893, 0.5105, 0.8252], ["O", 0.0554, 0.2569, 0.7095], ["O", 0.4819, 0.4962, 0.9664], ["O", 0.6502, 0.3488, 0.6009], ["O", 0.978, 0.2152, 0.8628], ["O", 0.0162, 0.0176, 0.9658], ["Nb", 0.0623, 0.0916, 0.7208], ["O", 0.5622, 0.5729, 0.8675], ["O", 0.2321, 0.2092, 0.8705], ["O", 0.4453, 0.7514, 0.8774], ["O", 0.0432, 0.0102, 0.6021], ["O", 0.4206, 0.1344, 0.8488], ["O", 0.9538, 0.9982, 0.8181], ["O", 0.8534, 0.1575, 0.8049], ["O", 0.0725, 0.1027, 0.6523], ["O", 0.6709, 0.8604, 0.9664], ["O", 0.0383, 0.3268, 0.7598], ["O", 0.3482, 0.5036, 0.6488], ["Nb", 0.8478, 0.0675, 0.8411], ["Nb", 0.7046, 0.543, 0.8804], ["O", 0.3175, 0.1666, 0.9655], ["Nb", 0.8943, 0.2785, 0.7255], ["O", 0.3211, 0.2348, 0.6457], ["Nb", 0.6204, 0.7656, 0.8883], ["Ta", 0.1635, 0.1481, 0.9402], ["O", 0.1737, 0.3268, 0.6026], ["O", 0.9099, 0.9313, 0.6993], ["O", 0.5865, 0.4839, 0.6473], ["O", 0.0114, 0.5302, 0.601], ["O", 0.0047, 0.5086, 0.9661], ["O", 0.3342, 0.6449, 0.8085], ["Nb", 0.1908, 0.3266, 0.6406], ["Nb", 0.1821, 0.0206, 0.6306], ["O", 0.1916, 0.0354, 0.9135], ["Ta", 0.671, 0.3315, 0.929], ["O", 0.4786, 0.9708, 0.6027], ["Nb", 0.3505, 0.8215, 0.6294], ["Nb", 0.1639, 0.3119, 0.8878], ["O", 0.8244, 0.2772, 0.6894], ["Nb", 0.2445, 0.0204, 0.8743], ["O", 0.303, 0.3384, 0.9197], ["Nb", 0.8794, 0.9336, 0.6616], ["O", 0.8277, 0.1592, 0.9661], ["O", 0.8683, 0.4655, 0.647], ["O", 0.3497, 0.1603, 0.6016], ["O", 0.6841, 0.3313, 0.8062], ["O", 0.6171, 0.2173, 0.6488], ["O", 0.3297, 0.6733, 0.6019], ["O", 0.1404, 0.6341, 0.8519], ["Nb", 0.6142, 0.2194, 0.8402], ["O", 0.3157, 0.9748, 0.6458], ["O", 0.0076, 0.8404, 0.6468], ["O", 0.8436, 0.4907, 0.9189], ["O", 0.3107, 0.8907, 0.8837], ["O", 0.3272, 0.6455, 0.9666], ["O", 0.1053, 0.7011, 0.9113], ["O", 0.1672, 0.8377, 0.6027], ["O", 0.0916, 0.9112, 0.8546], ["O", 0.8258, 0.204, 0.6076], ["O", 0.5142, 0.9954, 0.9655], ["O", 0.5069, 0.65, 0.9207], ["O", 0.8516, 0.4138, 0.7513], ["O", 0.7123, 0.3593, 0.8653], ["O", 0.2435, 0.4754, 0.8619], ["O", 0.165, 0.6895, 0.6454], ["O", 0.6609, 0.1587, 0.9198], ["O", 0.0054, 0.4705, 0.8055], ["O", 0.0548, 0.0758, 0.7608], ["Nb", 0.8693, 0.7795, 0.8213], ["O", 0.8534, 0.6681, 0.9647], ["O", 0.8046, 0.0587, 0.6566], ["Ta", 0.8177, 0.252, 0.6484], ["Ta", 0.9819, 0.6393, 0.6287], ["O", 0.8315, 0.6391, 0.8495], ["O", 0.9036, 0.6653, 0.7921], ["O", 0.1806, 0.3306, 0.9657], ["Nb", 0.6764, 0.0145, 0.9446], ["Nb", 0.3527, 0.5197, 0.9411], ["O", 0.1713, 0.3283, 0.8094], ["O", 0.2248, 0.113, 0.7103], ["O", 0.6719, 0.0841, 0.8458]]}, "definitions": "The barrier for holes is the channel's valence edge less the insulator's, and that for electrons is the insulator's conduction edge less the channel's. By our own rule, the glass's valence edge passes over one filled level for every 20 anions, which in oxides usually puts it 0.2 to 0.7 eV under the highest, and with nitrogen can put it further. Its conduction edge passes over up to as many empty levels that are spread over fewer than ten atoms.", "run_times": ["r²SCAN and HSE06 on the channel's crystal (8 atoms): 8 s on 16 vCPUs (Intel Xeon).", "melt, quench and vibrations of the glass with PET-MAD, 6 runs (105 atoms): 850 to 2,890 s each on 4 vCPUs (AMD EPYC, Intel Xeon).", "r²SCAN relaxation of the glass in the DFT code, 6 runs (105 atoms): 214 to 764 s each on 16 vCPUs (AMD EPYC, Intel Xeon).", "levels of the glass in the DFT code, once with HSE06 and twice with dielectric-dependent PBE0, 6 runs (105 atoms): 308 to 757 s each on 16 vCPUs (AMD EPYC, Intel Xeon).", "melt and quench of the insulator on the channel with PET-MAD, 10 runs (271 atoms): 1,265 to 3,935 s each on 16 vCPUs (AMD EPYC).", "r²SCAN relaxation of the stack in the DFT code, 10 runs (367 atoms): 213 to 912 s each on 16 vCPUs (AMD EPYC, Intel Xeon)."]}